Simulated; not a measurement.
{"material": "amorphous ZnSnO₃", "defect": "Li in place of Zn", "method": "These results are calculated by density functional theory, in the hybrid HSE06 unless a key names another functional. The film is modelled by 6 periodic cells, with no surface, which were chosen from 8 for a low energy and a wide gap. First the learned potential PET-MAD-S 1.6 quenched them from the melt at about 60 K/ps, with springs to keep hot anions from pairing. r²SCAN then aged each by keeping whichever of over 100 local disturbances lowered it, and r²SCAN+rVV10 relaxed it to zero stress. Plain r²SCAN then relaxed its atoms once more. Each site is a random Zn atom of a cell. The film only relaxes about the defect, and isn't melted or annealed with it, so an impurity that was there during growth may be bonded otherwise. Our plane-wave PAW DFT code relaxed each charge at fixed volume and spin, first in r²SCAN (500 eV) from distorted starts and from the neighbouring charges' structures, and then in HSE06 (450 eV) from the best of those, at the k-point (¼, ¼, ¼), with Γ too for the band edges. Spin–orbit coupling and zero-point motion are left out. Charged cells have Kumagai and Oba's correction, and vertical levels that of Gake et al., both in our own code, with the film's dielectric constants from perturbation theory in r²SCAN, at Γ in one to three of its cells.", "known_error": "In our tests, mostly on vacancies, H and main-group guests in oxides and nitrides, a site's thermodynamic level in HSE06 moved by 0.05 eV in VASP at the same structures (root mean square), by 0.2 in a cell four times as large, and by 0.2 with 60% more starts, which moved a mean of six sites by 0.1. Most hardly moved, and a few by 1 eV or more. Those starts moved HSE06's vertical levels by 0.4 eV, and formation energies in both HSE06 and r²SCAN by 0.2, apart from two sites in Si₃N₄. Where we compared them, HSE06's gaps of such cells lay from about 1.5 eV under measured ones (SiO₂ and AlN) to about 1 over (Nb₂O₅), so whether a level near an edge is in a real film's gap isn't settled.", "check_against_measurements": "In HSE06, eleven vertical levels in amorphous oxides were 0.9 eV from measured absorption, photoemission and detrapping energies (root mean square), which misses our bar of 0.6, though an absorption also has the attraction that these leave out. The error in a change was 1.2 eV, against 2.1 for predicting none. HSE06's thermodynamic levels in two silicate glasses failed against redox potentials in melts: under 80% of pairs were in order, and changes were worse than predicting none. A melt compensates each charge and these cells don't, and the errors follow the defect's charge, by about 1 eV for each unit.", "definitions": "A level is the Fermi level at which two relaxed charges are equal in energy, whatever barrier lies between them. A vertical level keeps the atoms of its first charge, and has no attraction between electron and hole. Each method's edges are its own highest filled and lowest empty levels of the same cell with nothing added. They can be tail states, and they and the film's own traps can lie on the miscoordinated atoms that a fast quench leaves. U is the level at which a charge gains an electron less that at which it loses one. It is given only at sites where every carrier is on or beside the defect, and the spin on the Li changes in both steps with no bond between anions made or broken, so its mean needn't be the difference of the mean levels. A carrier counts as spread if under about half of it lies in a sphere of 15 atoms' volume. So small a cell can't hold a shallow, hydrogen-like state. A state with no unpaired electron is spin-restricted. Each method has its own state of each charge, which is the lowest that it found, except that one with a spread carrier has to be 0.7 eV lower to count, and one with a carrier trapped elsewhere 0.5 eV. Charges that weren't tried can be lower, as the film itself can trap further carriers. A bond is any contact within 0.45 Å of the covalent radii's sum that no third atom bridges at over 80°. Formation energies have the Fermi level at the method's own valence edge, and exchange atoms with bcc Li and hcp Zn. They leave out what the glass itself gained, where undoing the defect shows a gain. If the Li held all the change, its formal valence would be the charge plus 2. An atom's spin or share is that in its Voronoi cell.", "charges_tried": ["0", "−1"], "site": "2 of 6", "place_angstrom": [8.84, 2.72, 4.95], "bonds_of_the_Zn_that_was_there_in_r2scan": "O at 1.89, O at 1.91, O at 1.99, O at 2.04 Å", "the_host_cells_atoms_by_number_of_bonds_in_r2scan": {"O": {"3": 45, "4": 18}, "Sn": {"5": 6, "6": 15}, "Zn": {"3": 1, "4": 16, "5": 4}}, "structure_before_relaxing_made_from_the_r2scan_host": {"lattice_angstrom": [[10.832, 0.157, 0.045], [0.161, 10.828, 0.126], [0.05, 0.124, 10.786]], "positions_angstrom": {"O1": [7.28, -0.57, 0.47], "O2": [10.28, 3.53, 4.04], "O3": [2.62, 6.85, 2.33], "O4": [10.74, 2.54, 8.62], "O5": [5.34, 1.03, 0.39], "O6": [4.28, 2.23, 5.21], "O7": [0.46, 10.65, 7.97], "O8": [9.92, 6.3, 5.51], "O9": [4.39, 8.04, 4.31], "O10": [1.92, 6.47, 4.87], "O11": [2.83, 9.47, 8.55], "O12": [0.17, 2.83, 1.3], "O13": [7.66, 4.17, 1.11], "O14": [9.12, 6.74, 0.62], "O15": [7.57, 5.59, 3.53], "O16": [1.75, 1.35, 4.8], "O17": [0.41, 8.41, 3.28], "O18": [4.75, 5.29, 4.32], "O19": [4.87, 3.87, 10.19], "O20": [6.71, 4.65, 6.32], "O21": [9.94, 0.94, 10.78], "O22": [2.7, 4.18, 1.03], "O23": [7.06, 5.13, 9.09], "O24": [1.08, 6.51, 10.76], "O25": [10.76, 5.83, 2.49], "O26": [5.93, 1.9, 8.03], "O27": [9.7, 0.95, 5.51], "O28": [4.84, 3.27, 2.33], "O29": [9.82, 4.44, -0.44], "O30": [8.26, 7.7, 7.91], "O31": [2.02, 3.95, 3.64], "O32": [3.64, 6.99, 9.78], "O33": [3.99, 10.4, 5.9], "O34": [1.18, 4.23, 6.24], "O35": [2.93, 9.92, 3.08], "O36": [1.48, 7.09, 7.54], "O37": [-1.18, 8.91, 6.09], "O38": [4.21, 9.32, 0.66], "O39": [2.71, 1.56, 2.23], "O40": [9.89, 5.79, 8.17], "O41": [9.67, 9.1, 1.05], "O42": [6.54, 8.41, 2.37], "O43": [10.62, 8.41, 9.11], "O44": [4.95, 7.73, 7.36], "O45": [5.39, 0.21, 3.29], "O46": [6.78, 7.31, 10.35], "O47": [8.55, 10.86, 8.56], "O48": [5.07, 6.04, 1.7], "O49": [1.81, 4.07, 9.32], "O50": [3.94, 4.8, 7.3], "O51": [1.45, 9.39, 5.44], "O52": [8.63, 10.2, 3.62], "O53": [1.51, 9.02, 11.17], "O54": [6.7, 10.35, 6.12], "O55": [0.16, 11.2, 2.95], "O56": [2.75, 1.19, 10.45], "O57": [2.77, 1.43, 7.46], "O58": [6.71, 7.42, 5.26], "O59": [8.24, 1.8, 1.86], "O60": [7.07, 2.43, 4.32], "O61": [7.81, 2.42, 9.65], "O62": [5.51, -0.72, 8.87], "O63": [8.64, 2.92, 6.92], "Sn64": [5.4, 8.87, 5.83], "Sn65": [10.45, 10.08, 4.61], "Sn66": [9.1, 2.76, 0.29], "Sn67": [3.53, 0.73, 3.95], "Sn68": [3.55, 4.93, 2.71], "Sn69": [5.7, 10.12, 1.67], "Sn70": [0.89, 2.21, 3.1], "Sn71": [9.3, 10.88, 1.84], "Sn72": [7.09, 3.52, 8.0], "Sn73": [5.95, 6.79, 3.45], "Sn74": [2.37, 8.17, 3.92], "Sn75": [1.81, 7.9, 9.37], "Sn76": [9.7, 1.3, 7.5], "Sn77": [2.15, 10.49, 6.96], "Sn78": [0.85, 4.44, 0.28], "Sn79": [6.75, 0.69, 9.56], "Sn80": [0.47, 5.12, 4.43], "Sn81": [0.2, 7.51, 1.44], "Sn82": [3.96, 2.6, 11.47], "Sn83": [10.29, 7.51, 7.21], "Sn84": [8.54, 6.44, 9.51], "Zn85": [5.46, 8.07, 9.18], "Zn86": [2.52, 2.88, 5.98], "Zn87": [5.37, 5.97, 6.77], "Zn88": [6.1, 5.05, 0.19], "Zn89": [3.61, 4.97, 9.21], "Zn90": [3.83, 7.4, 0.88], "Zn91": [5.63, 3.63, 4.93], "Zn92": [4.76, 1.12, 6.81], "Zn93": [10.32, 10.14, 9.84], "Zn94": [1.72, 2.03, 9.06], "Zn95": [7.82, 8.21, 0.88], "Zn96": [8.82, 5.42, 2.09], "Zn97": [2.51, 5.79, 6.59], "Zn98": [2.32, 10.43, 1.28], "Zn99": [7.88, -1.35, 7.1], "Zn100": [8.05, 5.95, 5.42], "Zn101": [3.93, 10.55, 9.74], "Zn102": [11.06, 4.34, 8.01], "Zn103": [6.79, 3.03, 2.44], "Zn104": [7.26, 11.3, 4.49], "Li105": [8.84, 2.72, 4.95]}}, "gap_in_hse06_ev": 2.52, "gap_in_r2scan_ev": 1.28, "levels": [{"charges": "0/−1", "above_valence_edge_in_hse06_ev": 1.2, "below_conduction_edge_in_hse06_ev": 1.32, "above_valence_edge_in_r2scan_ev": 0.38, "notes_on_hse06": ["Here a carrier lies mainly on the film's atoms beyond the defect's first neighbours at charge 0, in a trap that the film has anyway or that the defect made."]}], "states_in_hse06": [{"charge": "0", "unpaired_electrons": 1, "carriers": "some trapped elsewhere in the film", "lowest_of_the_charges_tried_at_fermi_levels": "below 1.20 eV", "formation_energy_in_r2scan_ev": 0.32, "bonds_of_the_added_Li": "O at 1.88, O at 1.90, O at 2.01, O at 2.01 Å", "atoms_with_most_spin": [{"atom": "O13", "spin": 0.84, "from_the_added_atom_angstrom": 4.4, "bonds": "Zn at 1.97, Zn at 2.00, Zn at 2.01 Å"}, {"atom": "O15", "spin": 0.11, "from_the_added_atom_angstrom": 3.6, "bonds": "Zn at 1.97, Zn at 2.00, Sn at 2.01 Å"}], "other_minima": [{"uncorrected_energy_over_this_in_hse06_ev": 0.95, "unpaired_electrons": 1, "carriers": "on or beside the defect"}, {"uncorrected_energy_over_this_in_hse06_ev": 0.96, "unpaired_electrons": 1}], "unpaired_electrons_tried_in_either_method": [1], "starts": {"HSE06": 3, "r²SCAN": 9}, "largest_force_ev_per_angstrom": 0.018, "relaxed_positions_of_atoms_that_moved_over_0.15_angstrom": {"O3": [2.46, 6.95, 2.33], "O4": [10.6, 2.55, 8.86], "O7": [0.51, 10.85, 7.94], "O12": [0.42, 2.64, 1.19], "O13": [7.24, 4.39, 1.23], "O14": [8.97, 6.75, 0.46], "O15": [7.61, 5.68, 3.33], "O21": [10.16, 0.66, 10.8], "O29": [9.69, 4.41, 0.01], "O36": [1.39, 6.96, 7.58], "O40": [9.78, 5.74, 8.29], "O41": [9.66, 8.96, 1.27], "O46": [6.58, 7.32, 10.31], "O48": [4.91, 6.14, 1.74], "O49": [1.68, 4.1, 9.41], "O59": [8.41, 1.85, 1.57], "O63": [8.76, 3.02, 6.88], "Sn66": [9.53, 2.46, -0.03], "Sn78": [0.81, 4.51, 0.45], "Sn81": [0.36, 7.56, 1.54], "Sn84": [8.32, 6.49, 9.45], "Zn85": [5.31, 8.15, 9.13], "Zn88": [5.83, 5.24, 0.1], "Zn90": [3.69, 7.51, 0.9], "Zn91": [5.72, 3.56, 4.81], "Zn93": [10.31, 10.14, 9.64], "Zn96": [8.88, 5.37, 1.85], "Zn100": [8.03, 5.87, 5.28], "Zn103": [6.84, 2.81, 2.33]}}, {"charge": "−1", "unpaired_electrons": 0, "lowest_of_the_charges_tried_at_fermi_levels": "above 1.20 eV", "formation_energy_in_r2scan_ev": 0.7, "correction_included_in_hse06_ev": 0.23, "bonds_of_the_added_Li": "O at 1.87, O at 1.88, O at 1.96, O at 2.04 Å", "unpaired_electrons_tried_in_either_method": [0], "starts": {"HSE06": 1, "r²SCAN": 7}, "largest_force_ev_per_angstrom": 0.038, "relaxed_positions_of_atoms_that_moved_over_0.15_angstrom": {"O38": [4.36, 9.2, 0.55], "O46": [6.8, 7.5, 10.24], "O55": [0.26, 11.16, 2.83], "O62": [5.41, -0.57, 8.77], "Sn76": [9.7, 1.34, 7.35], "Zn85": [5.37, 8.23, 9.2], "Zn88": [6.09, 4.84, 0.25], "Zn93": [10.25, 10.22, 9.68], "Zn98": [1.97, 10.55, 1.44]}}]}